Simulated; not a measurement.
{"material": "amorphous In₂O₃", "defect": "Cl in place of O", "method": "These results are calculated by density functional theory, in the hybrid HSE06 unless a key names another functional. The film is modelled by 6 periodic cells, with no surface, which were chosen from 8 for a low energy and a wide gap. First the learned potential PET-MAD-S 1.6 quenched them from the melt at about 60 K/ps, with springs to keep hot anions from pairing. r²SCAN then aged each by keeping whichever of over 100 local disturbances lowered it, and r²SCAN+rVV10 relaxed it to zero stress. Plain r²SCAN then relaxed its atoms once more. Each site is a random O atom of a cell. The film only relaxes about the defect, and isn't melted or annealed with it, so an impurity that was there during growth may be bonded otherwise. Our plane-wave PAW DFT code relaxed each charge at fixed volume and spin, first in r²SCAN (500 eV) from distorted starts and from the neighbouring charges' structures, and then in HSE06 (450 eV) from the best of those, at the k-point (¼, ¼, ¼), with Γ too for the band edges. Spin–orbit coupling and zero-point motion are left out. Charged cells have Kumagai and Oba's correction, and vertical levels that of Gake et al., both in our own code, with the film's dielectric constants from perturbation theory in r²SCAN, at Γ in one to three of its cells.", "known_error": "In our tests, mostly on vacancies, H and main-group guests in oxides and nitrides, a site's thermodynamic level in HSE06 moved by 0.05 eV in VASP at the same structures (root mean square), by 0.2 in a cell four times as large, and by 0.2 with 60% more starts, which moved a mean of six sites by 0.1. Most hardly moved, and a few by 1 eV or more. Those starts moved HSE06's vertical levels by 0.4 eV, and formation energies in both HSE06 and r²SCAN by 0.2, apart from two sites in Si₃N₄. Where we compared them, HSE06's gaps of such cells lay from about 1.5 eV under measured ones (SiO₂ and AlN) to about 1 over (Nb₂O₅), so whether a level near an edge is in a real film's gap isn't settled.", "check_against_measurements": "In HSE06, eleven vertical levels in amorphous oxides were 0.9 eV from measured absorption, photoemission and detrapping energies (root mean square), which misses our bar of 0.6, though an absorption also has the attraction that these leave out. The error in a change was 1.2 eV, against 2.1 for predicting none. HSE06's thermodynamic levels in two silicate glasses failed against redox potentials in melts: under 80% of pairs were in order, and changes were worse than predicting none. A melt compensates each charge and these cells don't, and the errors follow the defect's charge, by about 1 eV for each unit.", "definitions": "A level is the Fermi level at which two relaxed charges are equal in energy, whatever barrier lies between them. A vertical level keeps the atoms of its first charge, and has no attraction between electron and hole. Each method's edges are its own highest filled and lowest empty levels of the same cell with nothing added. They can be tail states, and they and the film's own traps can lie on the miscoordinated atoms that a fast quench leaves. U is the level at which a charge gains an electron less that at which it loses one. It is given only at sites where every carrier is on or beside the defect, so its mean needn't be the difference of the mean levels. A carrier counts as spread if under about half of it lies in a sphere of 15 atoms' volume. So small a cell can't hold a shallow, hydrogen-like state. A state with no unpaired electron is spin-restricted. Each method has its own state of each charge, which is the lowest that it found, except that one with a spread carrier has to be 0.7 eV lower to count, and one with a carrier trapped elsewhere 0.5 eV. Charges that weren't tried can be lower, as the film itself can trap further carriers. A bond is any contact within 0.45 Å of the covalent radii's sum that no third atom bridges at over 80°. Formation energies have the Fermi level at the method's own valence edge, and exchange atoms with Cl₂ molecules and O₂ molecules. They leave out what the glass itself gained, where undoing the defect shows a gain. An atom's spin or share is that in its Voronoi cell.", "charges_tried": ["+1", "0", "−1"], "site": "5 of 6", "place_angstrom": [5.43, 4.7, 4.19], "bonds_of_the_O_that_was_there_in_r2scan": "In at 2.07, In at 2.11, In at 2.12, In at 2.29 Å", "the_host_cells_atoms_by_number_of_bonds_in_r2scan": {"In": {"4": 1, "5": 16, "6": 25}, "O": {"3": 18, "4": 45}}, "structure_before_relaxing_made_from_the_r2scan_host": {"lattice_angstrom": [[11.082, 0.088, -0.515], [0.084, 11.219, 0.023], [-0.516, 0.017, 11.372]], "positions_angstrom": {"In1": [3.21, 7.1, 1.6], "In2": [7.76, 7.06, 2.15], "In3": [7.23, 2.77, 7.62], "In4": [1.59, 1.68, 11.07], "In5": [4.67, 5.06, 7.81], "In6": [4.17, 2.0, 8.85], "In7": [0.44, 5.51, 0.31], "In8": [4.69, 6.57, 4.82], "In9": [-0.03, 9.4, 11.03], "In10": [6.62, 4.74, 10.38], "In11": [10.27, 2.87, 4.94], "In12": [2.03, 4.19, 6.14], "In13": [7.79, 0.8, 4.27], "In14": [5.88, 9.59, 2.87], "In15": [7.46, 8.31, 5.59], "In16": [10.37, 0.81, 7.76], "In17": [8.93, 3.39, 1.87], "In18": [9.41, 5.43, 7.63], "In19": [0.04, 0.72, 2.55], "In20": [10.26, 8.63, 7.57], "In21": [7.61, 4.67, 4.9], "In22": [3.17, 10.27, 1.17], "In23": [5.38, -0.2, 6.3], "In24": [1.41, 6.4, 8.99], "In25": [2.42, 9.97, 8.76], "In26": [5.77, 4.24, 2.2], "In27": [1.27, 4.18, 2.99], "In28": [5.88, 1.47, 0.74], "In29": [9.35, 2.78, 10.25], "In30": [10.54, 6.9, 4.77], "In31": [8.58, 10.85, 1.21], "In32": [5.67, 8.15, 8.27], "In33": [0.11, 8.11, 2.44], "In34": [7.49, 10.87, 8.99], "In35": [2.67, 9.39, 4.57], "In36": [10.71, 10.42, 4.84], "In37": [3.27, 1.39, 3.31], "In38": [5.89, 9.52, -0.27], "In39": [2.15, 0.8, 6.39], "In40": [2.9, 4.56, 11.06], "In41": [8.24, 7.45, 10.25], "In42": [4.92, 3.01, 5.35], "O43": [6.7, 10.21, 4.72], "O44": [1.82, 8.74, 1.4], "O45": [0.97, 8.45, 9.26], "O46": [10.6, 10.17, 0.95], "O47": [9.93, 4.34, 0.31], "O48": [9.5, 8.92, 5.66], "O49": [8.37, 2.82, 3.85], "O50": [9.68, 10.19, 8.94], "O51": [6.86, 9.66, 7.29], "O52": [3.96, 1.11, 5.29], "O53": [8.23, 4.2, 9.09], "O54": [4.55, 5.49, 1.16], "O55": [7.71, 6.32, 0.2], "O56": [0.66, 10.52, 7.33], "O57": [10.6, 7.63, -0.2], "O58": [1.55, 10.74, 10.7], "O59": [6.84, 0.37, 2.34], "O60": [4.86, 2.38, 2.39], "O61": [2.57, 0.8, 8.45], "O62": [7.72, 5.04, 2.74], "O63": [6.73, 0.17, 10.93], "O64": [2.75, 3.33, 4.2], "O65": [5.63, 3.45, 9.09], "O66": [1.21, 6.13, 2.27], "O67": [6.93, 8.95, 9.85], "O68": [3.42, 7.65, 3.67], "O69": [1.97, 0.9, 1.71], "O70": [6.42, 7.64, 3.71], "O71": [8.74, 7.32, 8.28], "O72": [9.57, 11.17, 3.2], "O73": [7.42, 9.04, 1.39], "O74": [0.33, 4.84, 4.98], "O75": [9.01, 3.77, 6.41], "O76": [10.92, 2.77, 2.84], "O77": [11.05, 2.01, 9.34], "O78": [1.33, 0.1, 4.44], "O79": [5.76, 7.34, 6.39], "O80": [4.69, 11.21, 0.14], "O81": [4.67, 8.66, 1.22], "O82": [0.08, 6.66, 7.31], "O83": [2.88, 4.98, 8.99], "O84": [6.99, 3.3, 0.66], "O85": [9.53, 1.6, 0.71], "O86": [5.79, 12.0, 8.19], "O87": [5.74, 6.25, 9.14], "O88": [3.49, 2.55, 10.79], "O89": [9.59, 0.9, 5.74], "O90": [1.75, 3.68, 0.8], "O91": [9.65, 7.33, 2.91], "O92": [4.15, 9.03, 9.37], "O93": [0.89, 2.47, 6.62], "O94": [6.27, 4.3, 6.54], "O95": [0.7, 8.58, 4.52], "O96": [3.92, 10.51, 3.19], "O97": [3.43, 9.99, 6.46], "O98": [1.84, 6.4, 11.13], "O99": [6.57, 1.68, 5.75], "O100": [8.49, 1.46, 8.64], "O101": [3.35, 5.79, 6.27], "O102": [3.7, 3.16, 7.07], "O103": [-0.19, 5.17, 9.62], "O104": [8.58, 6.38, 5.56], "Cl105": [5.43, 4.7, 4.19]}}, "gap_in_hse06_ev": 2.21, "gap_in_r2scan_ev": 1.24, "levels": [{"charges": "+1/0", "above_valence_edge_in_hse06_ev": null, "below_conduction_edge_in_hse06_ev": null, "notes_on_hse06": ["Here there is no value, as a carrier is spread over the cell at charge 0."]}, {"charges": "0/−1", "above_valence_edge_in_hse06_ev": null, "below_conduction_edge_in_hse06_ev": null, "notes_on_hse06": ["Here there is no value, as a carrier is spread over the cell at charge 0 and −1."]}], "states_in_hse06": [{"charge": "+1", "unpaired_electrons": 0, "lowest_of_the_charges_tried_at_fermi_levels": "throughout the gap", "formation_energy_in_hse06_ev": -0.19, "formation_energy_in_r2scan_ev": 0.51, "correction_included_in_hse06_ev": 0.21, "bonds_of_the_added_Cl": "In at 2.49, In at 2.56, In at 2.66 Å", "unpaired_electrons_tried_in_either_method": [0], "starts": {"HSE06": 1, "r²SCAN": 6}, "largest_force_ev_per_angstrom": 0.009, "relaxed_positions_of_atoms_that_moved_over_0.15_angstrom": {"In4": [1.48, 1.75, 11.21], "In6": [4.09, 1.95, 8.73], "In8": [4.48, 7.27, 5.18], "In9": [-0.04, 9.39, 11.18], "In10": [6.58, 4.85, 10.27], "In11": [10.27, 3.03, 4.88], "In12": [1.73, 4.64, 6.72], "In16": [10.49, 1.3, 7.56], "In20": [10.07, 8.92, 7.74], "In24": [1.25, 6.5, 9.15], "In25": [2.22, 10.08, 8.81], "In26": [5.78, 4.29, 1.95], "In27": [1.36, 4.13, 3.13], "In35": [2.64, 9.53, 4.44], "In37": [3.45, 1.36, 3.14], "In39": [2.19, 1.45, 6.07], "In40": [2.82, 4.53, 10.92], "In41": [8.31, 7.69, 10.29], "O43": [6.86, 10.25, 4.7], "O45": [0.82, 8.5, 9.3], "O46": [10.66, 10.14, 1.1], "O50": [9.34, 9.85, 9.46], "O52": [4.07, 0.95, 5.2], "O54": [4.62, 5.5, 0.84], "O56": [0.3, 10.52, 7.61], "O57": [10.62, 7.58, -0.06], "O60": [4.94, 2.43, 2.24], "O61": [2.68, 0.64, 7.94], "O62": [7.47, 5.1, 2.81], "O64": [2.51, 2.82, 4.27], "O65": [5.54, 3.49, 8.9], "O67": [6.75, 8.9, 9.8], "O68": [3.36, 7.76, 3.57], "O78": [1.31, 0.09, 4.62], "O79": [5.99, 7.13, 6.51], "O82": [0.26, 6.22, 7.27], "O83": [2.63, 4.97, 8.81], "O84": [7.03, 3.32, 0.52], "O87": [5.5, 6.26, 9.17], "O88": [3.31, 2.53, 10.56], "O89": [9.65, 1.05, 5.62], "O92": [4.01, 9.14, 9.27], "O93": [0.67, 2.66, 6.88], "O94": [6.14, 4.27, 6.28], "O97": [4.05, 9.31, 5.97], "O101": [3.3, 6.02, 6.41], "O102": [3.49, 3.16, 6.94], "Cl105": [4.41, 4.93, 3.92]}}, {"charge": "0", "unpaired_electrons": 1, "carriers": "some spread over the cell", "bonds_of_the_added_Cl": "In at 2.49, In at 2.58, In at 2.65 Å", "atoms_with_most_spin": [{"atom": "In42", "spin": 0.02, "from_the_added_atom_angstrom": 2.6, "bonds": "O at 2.10, O at 2.10, O at 2.10, O at 2.14, Cl at 2.58 Å"}], "unpaired_electrons_tried_in_either_method": [1], "starts": {"HSE06": 3, "r²SCAN": 16}, "largest_force_ev_per_angstrom": 0.005, "relaxed_positions_of_atoms_that_moved_over_0.15_angstrom": {"In4": [1.49, 1.76, 11.2], "In8": [4.47, 7.28, 5.18], "In9": [-0.04, 9.4, 11.18], "In10": [6.58, 4.86, 10.28], "In11": [10.26, 3.03, 4.88], "In12": [1.73, 4.64, 6.72], "In16": [10.49, 1.3, 7.56], "In20": [10.07, 8.92, 7.74], "In24": [1.26, 6.5, 9.15], "In25": [2.22, 10.08, 8.81], "In26": [5.78, 4.3, 1.95], "In27": [1.36, 4.14, 3.13], "In35": [2.64, 9.54, 4.45], "In37": [3.45, 1.36, 3.14], "In39": [2.18, 1.45, 6.07], "In40": [2.83, 4.54, 10.92], "In41": [8.32, 7.69, 10.29], "O43": [6.86, 10.25, 4.7], "O45": [0.82, 8.5, 9.3], "O46": [10.66, 10.14, 1.1], "O50": [9.34, 9.85, 9.46], "O52": [4.06, 0.95, 5.21], "O54": [4.63, 5.51, 0.84], "O56": [0.3, 10.52, 7.61], "O57": [10.62, 7.58, -0.06], "O60": [4.94, 2.44, 2.24], "O61": [2.67, 0.65, 7.95], "O62": [7.48, 5.11, 2.81], "O64": [2.52, 2.83, 4.28], "O65": [5.55, 3.48, 8.9], "O67": [6.75, 8.9, 9.8], "O68": [3.36, 7.77, 3.57], "O78": [1.31, 0.09, 4.61], "O79": [5.99, 7.13, 6.51], "O82": [0.27, 6.22, 7.27], "O83": [2.64, 4.97, 8.82], "O84": [7.04, 3.32, 0.51], "O87": [5.49, 6.26, 9.17], "O88": [3.32, 2.53, 10.57], "O89": [9.65, 1.06, 5.62], "O92": [4.01, 9.14, 9.27], "O93": [0.67, 2.67, 6.88], "O94": [6.14, 4.28, 6.28], "O97": [4.05, 9.31, 5.98], "O101": [3.3, 6.02, 6.41], "O102": [3.49, 3.16, 6.94], "Cl105": [4.39, 4.95, 3.91]}}, {"charge": "−1", "unpaired_electrons": 0, "carriers": "some spread over the cell", "bonds_of_the_added_Cl": "In at 2.50, In at 2.60, In at 2.64 Å", "other_minima": [{"uncorrected_energy_over_this_in_hse06_ev": 0.73, "unpaired_electrons": 2}], "unpaired_electrons_tried_in_either_method": [0, 2], "starts": {"HSE06": 2, "r²SCAN": 31}, "largest_force_ev_per_angstrom": 0.038, "relaxed_positions_of_atoms_that_moved_over_0.15_angstrom": {"In4": [1.49, 1.76, 11.2], "In8": [4.47, 7.28, 5.19], "In10": [6.58, 4.86, 10.28], "In11": [10.26, 3.03, 4.88], "In12": [1.73, 4.64, 6.72], "In16": [10.49, 1.3, 7.56], "In20": [10.07, 8.92, 7.74], "In24": [1.27, 6.5, 9.15], "In25": [2.22, 10.08, 8.8], "In26": [5.79, 4.3, 1.95], "In27": [1.36, 4.14, 3.14], "In35": [2.64, 9.55, 4.46], "In37": [3.45, 1.36, 3.14], "In39": [2.18, 1.45, 6.08], "In40": [2.85, 4.54, 10.92], "In41": [8.33, 7.69, 10.29], "O43": [6.85, 10.25, 4.7], "O45": [0.82, 8.5, 9.3], "O46": [10.66, 10.14, 1.1], "O50": [9.34, 9.85, 9.47], "O52": [4.06, 0.94, 5.21], "O54": [4.65, 5.53, 0.84], "O56": [0.3, 10.52, 7.61], "O57": [10.63, 7.58, -0.06], "O60": [4.94, 2.45, 2.23], "O61": [2.66, 0.66, 7.96], "O62": [7.48, 5.11, 2.81], "O64": [2.52, 2.83, 4.28], "O65": [5.56, 3.48, 8.89], "O67": [6.75, 8.9, 9.8], "O68": [3.36, 7.78, 3.58], "O78": [1.3, 0.1, 4.61], "O79": [5.99, 7.12, 6.52], "O82": [0.26, 6.22, 7.27], "O83": [2.65, 4.97, 8.82], "O84": [7.04, 3.33, 0.51], "O87": [5.48, 6.26, 9.17], "O88": [3.34, 2.53, 10.58], "O89": [9.65, 1.06, 5.62], "O92": [4.01, 9.13, 9.27], "O93": [0.66, 2.67, 6.89], "O94": [6.13, 4.28, 6.27], "O97": [4.04, 9.3, 5.99], "O101": [3.29, 6.03, 6.42], "O102": [3.5, 3.16, 6.94], "Cl105": [4.38, 4.97, 3.91]}}]}